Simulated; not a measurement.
{"formula": "Y5Sc4Al4", "space_group": "C2/m", "property": "orbital make-up of the electronic states", "method": {"name": "r²SCAN, with Löwdin's projections of the states", "program": "our DFT code", "known_error": "In our tests on 61 crystals, our DFT code and VASP agreed within 0.05 eV on a centre and 1 point on a share nine times in ten, but another choice of orbitals often changes a share by 10 to 60% of itself, and typically moves a centre by 0.1 eV, or by 0.3 for an early metal's d and 0.7 for a metal's p."}, "notes": ["Our DFT code projects the states on free atoms' orbitals, made orthogonal by Löwdin's method, and our own script averages over energy, so counts and shares are approximate.", "A shell's centre is the mean energy of the middle 80% of its filled states, over all its element's atoms, and its marks are the means around their 10% and 90% points. Its count includes its share of the bonds, so a formally empty shell has one too.", "Energies are from the Fermi level, and states are counted down to −17 eV. A shell may have gaps between its marks, so its centre is a mean and needn't be a level. Weight in a distant band can pull a mark far out, and the centre too.", "Densities of states are of both spins, and are converged to about 5%, except beside narrow peaks and in dips. Those at the Fermi level are averaged over about 0.1 eV, so beside a steep edge they take in its tail.", "The rest of the states lies in shells that aren't named, such as most elements' outer s, or in no orbital, as between the atoms. Most metals' empty p shells aren't projected on, so their neighbours' counts and shares take in part of that weight.", "The d shells of Y and Sc are wide enough to take in part of the neighbours' states, so their weight in the filled states and at the Fermi level can be too high."], "caution": "The crystal's structure or ground state is in some doubt; see the notes after the results.", "structure": {"cell": {"a": 16.178, "b": 4.802, "c": 10.873, "beta": 128.58}, "sites": [["Y", "2a", 0, 0, 0], ["Y", "4i", 0.3085, 0, 0.9305], ["Y", "4i", 0.3979, 0, 0.6967], ["Sc", "4i", 0.1214, 0, 0.5278], ["Sc", "4i", 0.4012, 0, 0.3133], ["Al", "4i", 0.0756, 0, 0.8019], ["Al", "4i", 0.2287, 0, 0.3259]], "relaxed_in": "r²SCAN", "starting_structure": "a calculated one from the Alexandria database"}, "values": {"filled_shells": {"Y 4d": {"electrons_per_atom": 2.0, "centre_eV": -1.31, "lower_mark_eV": -3.9, "upper_mark_eV": -0.2}, "Sc 3d": {"electrons_per_atom": 1.8, "centre_eV": -1.06, "lower_mark_eV": -3.2, "upper_mark_eV": -0.2}, "Al 3p": {"electrons_per_atom": 2.7, "centre_eV": -1.6, "lower_mark_eV": -3.1, "upper_mark_eV": -0.5}}, "states_at_the_fermi_level_per_eV_per_atom": 0.78, "mean_states_per_eV_per_atom_in_ranges_from_the_fermi_level": {"−1.5 to 0 eV": 0.97, "−0.3 to 0 eV": 0.89, "0 to 0.3 eV": 0.79, "0 to 1.5 eV": 1.06}, "shares_at_the_fermi_level_percent": {"Y 4d": 41, "Sc 3d": 39, "Al 3p": 12, "the rest": 8}, "states_at_the_fermi_level_per_eV_per_atom_of_its_element": {"Y 4d": 0.83, "Sc 3d": 0.99, "Al 3p": 0.31}}, "ground_state": {"method": "r²SCAN", "program": "our DFT code", "energy_above_hull_meV_per_atom": 36, "magnetic_order": "antiferromagnetic"}, "notes_on_the_results": {"notes": ["Within 1.5 eV of the Fermi level the density of states, per eV and atom and averaged over about 0.1 eV, is highest (1.35) at +1.10 eV. Within 1.5 eV of the Fermi level it is lowest (0.72) at +0.10 eV.", "The remaining notes are on the crystal's structure and ground state.", "The crystal's relaxation began in space group I4/m with 13 atoms in the primitive cell, and didn't keep that symmetry.", "DFT often gives a metal weak moments that the real one lacks, so this one's may not be real.", "Against the structure on which the magnetic orders were first compared, the lowest one's relaxation strains the crystal by up to 10.1% and shifts atoms by up to 0.32 Å."]}, "run_times": {"this_property": ["Our DFT code, r²SCAN single point with density of states (26 atoms, 192 k-points, 980-point k-mesh for the density of states, spin-polarised): 4.9 min on 16 vCPUs (AMD EPYC)."]}}